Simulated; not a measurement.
{"formula": "CuAg4Au5", "space_group": "P4/mmm", "property": "relaxed structure and formation energy", "method": {"name": "r²SCAN", "program": "dft", "known_error": "On alloys and other crystals with few anions or none in our tests, it missed measured formation enthalpies by 0.05 eV per atom and volumes by 1.5% on average. Its competing phases and elements may have used any of our builds. Put on one zero, their energies agreed within 0.13 meV per atom in nine of ten, but about one magnetic run in fifty ended in another state."}, "notes": ["A learned potential took the relaxation's first steps, and DFT finished it. No distortion of lower symmetry was looked for, except any that an order of spins or orbitals brings, so the crystal may be unstable against one.", "The values with spin–orbit coupling rest on a further run, with no atom moved. All the others leave it out.", "The hull is built from a list of measured and predicted phases of these elements, in the same method. Most of those were relaxed by a learned potential and then loosely by DFT, which in a few left the potential's cell as it was.", "In our tests the cohesive energies of 22 transition metals missed by 0.4 eV per atom on average, and a compound carries its elements' errors in proportion.", "The states at the Fermi level are averaged over about 0.1 eV.", "A label such as Ag1 counts that element's sites, in the structure's order.", "The formation energy is relative to fcc Cu, fcc Ag and fcc Au.", "Our list of phases has no other structure of this formula, so none was compared."], "values": {"formation_energy_eV_per_atom": -0.075, "energy_above_hull_meV_per_atom": 0, "cohesive_energy_eV_per_atom": 3.32, "band_gap_eV": 0.0, "states_at_fermi_level_per_eV_per_atom": 0.26, "unenhanced_sommerfeld_coefficient_mJ_per_K2_per_mol_of_atoms": 0.62, "density_g_per_cm3": 14.63, "volume_Å3_per_atom": 16.79, "magnetic_order": "none", "formation_energy_with_spin_orbit_eV_per_atom": -0.078, "band_gap_with_spin_orbit_eV": 0.0, "states_at_fermi_level_with_spin_orbit_per_eV_per_atom": 0.26, "dimensions_of_bonding": 3, "is_polar": false, "nearest_neighbours_Å": {"Cu–Au": 2.68, "Ag–Ag": 2.89, "Au–Au": 2.89}, "neighbours": {"Cu": "8 Au at 2.68 Å and 4 Cu at 2.89 Å [cuboctahedron]", "Ag1": "4 Ag at 2.89 Å and 8 Au at 2.92 Å [cuboctahedron]", "Ag2": "4 Ag at 2.89 Å and 8 Au at 2.92 Å [cuboctahedron]", "Au1": "4 Au at 2.89 Å and 8 Ag at 2.92 Å [cuboctahedron]", "Au2": "4 Cu at 2.68 Å, 4 Au at 2.89 Å and 4 Ag at 2.92 Å [cuboctahedron]", "Au3": "4 Au at 2.89 Å and 8 Ag at 2.92 Å [cuboctahedron]"}, "shortest_distances_of_other_pairs_Å": {"Cu–Ag": 3.83}, "lowest_mixture_of_other_formulas": [{"formula": "AgAu", "space_group": "P4/mmm", "share_of_atoms": 0.75, "formation_energy_eV_per_atom": -0.079, "structure_is_by_analogy": true}, {"formula": "Cu4AgAu5", "space_group": "P4/mmm", "share_of_atoms": 0.25, "formation_energy_eV_per_atom": -0.061, "structure_is_from": "Alexandria"}], "energy_above_that_mixture_meV_per_atom": -1}, "structure": {"cell": {"a": 2.888, "c": 20.134}, "sites": [["Cu", "1a", 0, 0, 0], ["Ag", "2g", 0, 0, 0.19], ["Ag", "2g", 0, 0, 0.3967], ["Au", "1d", 0.5, 0.5, 0.5], ["Au", "2h", 0.5, 0.5, 0.086], ["Au", "2h", 0.5, 0.5, 0.2933]], "relaxed_in": "r²SCAN", "before_relaxation": {"source": "a calculated one from the Alexandria database", "space_group": "P4/mmm", "cell": {"a": 2.903, "c": 20.717}, "sites": [["Cu", "1a", 0, 0, 0], ["Ag", "2g", 0, 0, 0.1904], ["Ag", "2g", 0, 0, 0.3968], ["Au", "1d", 0.5, 0.5, 0.5], ["Au", "2h", 0.5, 0.5, 0.0864], ["Au", "2h", 0.5, 0.5, 0.2936]]}}, "notes_on_the_results": {"notes": ["The relaxed crystal is itself among the listed phases, one from Alexandria.", "No lower state came from starting with parallel spins."]}, "run_times": {"relaxation_and_ground_state": ["The learned potential PET-MAD, first guess at the structure, which DFT may not use (10 atoms): 9 s on 4 vCPUs (AMD EPYC).", "r²SCAN single point, 5 runs (10 atoms): from 11 s (196 k-points, light settings) to 25 s (576 k-points) on 4 vCPUs (AMD EPYC), summing to 84 s.", "r²SCAN relaxation, 2 runs (10 atoms): 12 s (242 k-points, 6 steps) and 15 s (576 k-points, 4 steps) on 16 vCPUs (AMD EPYC).", "r²SCAN single point with band energies (10 atoms, 256 k-points, bands at 155 k-points): 14 s on 16 vCPUs (AMD EPYC).", "r²SCAN single point with density of states (10 atoms, 98 k-points, 784-point k-mesh for the density of states): 20 s on 4 vCPUs (AMD EPYC).", "r²SCAN+SOC single point with density of states (10 atoms, 98 k-points, 784-point k-mesh for the density of states): 27 s on 16 vCPUs (AMD EPYC).", "Together these used 26 vCPU-minutes."]}}